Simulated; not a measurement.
{"formula": "SrSi7P10", "space_group": "P1", "property": "Seebeck coefficient against doping and temperature", "of": {"carriers": "holes"}, "method": {"name": "Boltzmann equation at a constant relaxation time, on r²SCAN's bands with spin–orbit coupling", "program": "The DFT code and BoltzTraP2 26.3.1", "known_error": "In our tests on 18 doped crystals with gaps under 1 eV in r²SCAN, it missed 76 measured coefficients by 24 μV/K in the median, and nine in ten by under 100."}, "notes": ["BoltzTraP2 interpolated the bands from 451 k-points that symmetry leaves distinct, and misses further points near the edges by about 1 meV.", "Each mass is that of one parabolic band with as many holes and the same conductivity or Seebeck coefficient. Those are of the holes alone, and count the undoped crystal's own among them.", "The values without an axis are for grains of all orientations side by side. In so low a symmetry the axes are the conductivity's principal ones, which are found anew at each doping and temperature.", "While one sign of carrier conducts, the coefficient depends on how the relaxation time changes with energy, and not on its length. The second set of values has scattering in proportion to the density of states, which in doped crystals missed measurements by more, nearly always falling short, and sometimes had the wrong sign.", "The highest power factor is sought among the dopings of 10¹⁷ to 10²¹ per cm³ that give the coefficient the carriers' own sign, and leave the Fermi level within 0.5 eV of the gap.", "Doping only moves the Fermi level in the static crystal's bands, which is crude at 10²¹ per cm³. Phonon drag and polarons are left out, and whether the crystal can be so doped or so heated isn't calculated."], "caution": "Some of these results are doubtful; see the notes after them.", "values": {"net_doping_per_cm3": [1e+18, 1e+19, 1e+20, 1e+21], "seebeck_coefficient_microvolt_per_K": {"300 K": [591, 393, 203, 49], "600 K": [668, 470, 273, 85], "900 K": [176, 495, 306, 110]}, "seebeck_coefficient_with_scattering_by_density_of_states_microvolt_per_K": {"300 K": [534, 336, 146, 14], "600 K": [614, 418, 223, 48], "900 K": [-319, 422, 267, 79]}, "seebeck_coefficient_by_axis_microvolt_per_K": {"best conducting": {"300 K": [582, 384, 193, 29], "600 K": [650, 453, 255, 62], "900 K": [182, 477, 288, 91]}, "second": {"300 K": [603, 406, 221, 71], "600 K": [693, 495, 299, 108], "900 K": [360, 520, 328, 126]}, "third": {"300 K": [614, 415, 215, 59], "600 K": [676, 479, 281, 95], "900 K": [-202, 488, 318, 124]}}, "conductivity_over_relaxation_time_1e18_per_ohm_m_s": {"300 K": [0.022, 0.22, 2.1, 14], "600 K": [0.016, 0.16, 1.5, 11], "900 K": [0.02, 0.12, 1.2, 8.8]}, "conductivity_over_relaxation_time_by_axis_1e18_per_ohm_m_s": {"best conducting": {"300 K": [0.041, 0.4, 3.8, 21], "600 K": [0.027, 0.27, 2.5, 16], "900 K": [0.031, 0.18, 1.8, 12]}, "second": {"300 K": [0.019, 0.19, 1.9, 17], "600 K": [0.016, 0.16, 1.6, 14], "900 K": [0.02, 0.14, 1.3, 12]}, "third": {"300 K": [0.0058, 0.058, 0.58, 3.9], "600 K": [0.0047, 0.047, 0.46, 3.3], "900 K": [0.01, 0.037, 0.36, 2.8]}}, "undoped_seebeck_coefficient_microvolt_per_K": {"600 K": -568, "900 K": -458}, "undoped_seebeck_coefficient_with_scattering_by_density_of_states_microvolt_per_K": {"600 K": -810, "900 K": -554}, "undoped_seebeck_coefficient_by_axis_microvolt_per_K": {"best conducting": {"600 K": -553, "900 K": -441}, "second": {"600 K": -743, "900 K": -552}, "third": {"600 K": -387, "900 K": -391}}, "undoped_conductivity_over_relaxation_time_1e18_per_ohm_m_s": {"600 K": 0.00055, "900 K": 0.025}, "undoped_conductivity_over_relaxation_time_by_axis_1e18_per_ohm_m_s": {"best conducting": {"600 K": 0.0009, "900 K": 0.038}, "second": {"600 K": 0.00042, "900 K": 0.02}, "third": {"600 K": 0.00033, "900 K": 0.018}}, "undoped_carriers_of_each_sign_per_cm3": {"600 K": 6800000000000000.0, "900 K": 3.7e+17}, "fermi_level_below_the_valence_band_top_eV": {"300 K": [-0.12, -0.06, 0.01, 0.13], "600 K": [-0.29, -0.17, -0.05, 0.11], "900 K": [-0.48, -0.31, -0.13, 0.08]}, "conductivity_mass_in_electron_masses": {"300 K": [1.3, 1.3, 1.4, 2.0], "600 K": [1.8, 1.8, 1.8, 2.5], "900 K": [2.4, 2.4, 2.4, 3.2]}, "seebeck_mass_in_electron_masses": {"300 K": [2.1, 2.1, 2.1, 1.6], "600 K": [1.9, 1.9, 1.9, 1.5], "900 K": [1.7, 1.7, 1.7, 1.3]}, "highest_power_factor_over_relaxation_time_1e10_W_per_m_K2_s": {"300 K": 9.2, "600 K": 14, "900 K": 15}, "doping_at_that_power_factor_per_cm3": {"300 K": 2e+20, "600 K": 3e+20, "900 K": 4e+20}, "seebeck_coefficient_at_that_power_factor_microvolt_per_K": {"300 K": 155, "600 K": 184, "900 K": 195}, "gap_of_these_bands_eV": 1.0}, "structure": {"cell": {"a": 6.185, "b": 8.095, "c": 8.193, "alpha": 106.77, "beta": 99.14, "gamma": 105.19}, "sites": [["Sr", "1a", -0.0001, 0.0031, 0.0009], ["Si", "1a", 0.0431, 0.8233, 0.4481], ["Si", "1a", 0.2342, 0.5837, 0.0865], ["Si", "1a", 0.4197, 0.2963, 0.7406], ["Si", "1a", 0.4875, 0.6384, 0.5226], ["Si", "1a", 0.5702, 0.0096, 0.363], ["Si", "1a", 0.6662, 0.3803, 0.1713], ["Si", "1a", 0.9501, 0.4617, 0.6196], ["P", "1a", 0.1027, 0.3513, 0.8182], ["P", "1a", 0.2136, 0.7252, 0.6468], ["P", "1a", 0.28, 0.092, 0.4569], ["P", "1a", 0.3508, 0.4269, 0.2509], ["P", "1a", 0.443, 0.8462, 0.081], ["P", "1a", 0.5452, 0.1608, 0.9139], ["P", "1a", 0.6722, 0.5546, 0.7285], ["P", "1a", 0.7579, 0.9046, 0.5586], ["P", "1a", 0.8392, 0.2518, 0.3473], ["P", "1a", 0.9161, 0.6389, 0.1644]], "relaxed_in": "r²SCAN", "starting_structure": "a calculated one from the Open Quantum Materials Database"}, "ground_state": {"method": "r²SCAN", "program": "dft", "energy_above_hull_meV_per_atom": 0, "magnetic_order": "none"}, "notes_on_the_results": {"notes": ["The undoped crystal's own electrons and holes change the coefficient by 10 μV/K or more up to 10¹⁹ per cm³ at 900 K, and the second set's often at heavier doping and lower temperature too. Those values hang on the gap, and on giving electrons and holes the same relaxation time. r²SCAN usually makes a gap too narrow. HSE06 gives these bands a gap of 1.36 eV.", "The bands have a gap of 1.00 eV, against a gap of 1.00 eV without spin–orbit coupling.", "Within 0.3 eV of their top, the valence bands have maxima at the zone-boundary point k = (0.5, −0.5, 0.5) (one valley) and at the zone-boundary point k = (0.5, 0, 0) (one valley, 0.06 eV lower). Here k is in the reciprocal axes of the conventional cell. Valleys with a barrier of under 15 meV between them count as one.", "The undoped values hang on the gap, and the coefficient above all on the assumption that electrons and holes have the same relaxation time. At 600 K they hold only for a perfect crystal, since a real one's defects can outnumber so few carriers. At 600 K the coefficient can be tens of μV/K off, since the sums count no state over 18 kT from the Fermi level. At 300 K the gap is too wide for the sums to give them.", "The remaining notes are on the crystal's structure and ground state.", "At its size, the gap in r²SCAN is typically 20 to 40% too narrow, by our tests, and can be under half the real one."]}, "run_times": {"this_property": ["r²SCAN+SOC single point with band energies, 3 runs (18 atoms, 36 k-points): from 59 s (bands at 62 k-points) to 97 s (bands at 239 k-points) on 16 vCPUs (AMD EPYC), summing to 4.0 min.", "BoltzTraP2, band interpolation and Boltzmann transport (18 atoms, 22 bands, 451 irreducible k-points): 8 s on 4 vCPUs (Intel Xeon).", "BoltzTraP2, band interpolation and search for valleys (18 atoms, 22 bands, 451 irreducible k-points): 4 s on 4 vCPUs (Intel Xeon).", "Together these used 66 vCPU-minutes."]}}